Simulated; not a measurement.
{"formula": "HgAl2Po4", "space_group": "I-4", "property": "refractive index and optical absorption", "method": {"name": "r²SCAN+rVV10 by independent particles, moved to HSE06's gap, without excitons, local fields, phonons or spin–orbit coupling", "program": "dft", "known_error": "In our test on PbTe, whose gap spin–orbit coupling nearly closes, this method falsely made it a solar cell of 28% efficiency."}, "notes": ["If p, d or f levels of Hg and Po form a band edge, spin–orbit coupling mixes them, which can shrink the spread between polarisations.", "The onsets share the error of HSE06's gap. We have no test against measurement on compounds of Po or At, and in our tests on 56 of Tl, Pb or Bi, HSE06 without spin–orbit coupling missed the measured gap by 0.5 eV on average, and was usually too wide.", "The remaining notes are on the crystal's structure and ground state.", "Nearly all the compounds of Po from which the hull is built are copies of like elements' compounds, so a missing competing phase is likelier than usual.", "Without spin–orbit coupling, the gap in r²SCAN+rVV10 of a compound of Pb, Bi or Po can be far wider than the real one, as it is in PbTe and Bi₂Te₃.", "With spin–orbit coupling a gap in r²SCAN+rVV10 is usually too narrow, so it needn't be nearer the real one than the gap without."], "caution": "Some of these results are doubtful; see the notes after them.", "values": {"refractive_index_at_long_wavelengths": 3.33, "electronic_permittivity": 11.1, "refractive_index_at_589_nm": 4.28, "refractive_index_at_589_nm_by_polarisation": {"across c": 4.28, "along c": 4.29}, "birefringence_at_long_wavelengths": 0.093, "birefringence_at_589_nm": 0.009, "abbe_number": null, "onset_of_direct_absorption_at_1_per_μm_eV": 0.93, "onset_above_band_gap_eV": 0.06, "onset_of_direct_absorption_at_10_per_μm_eV": 1.93, "direct_absorption_at_589_nm_per_μm": 16, "efficiency_of_an_ideal_solar_cell_0.5_μm_thick_by_direct_absorption_percent": 26.2}, "structure": {"cell": {"a": 6.339, "c": 12.167}, "sites": [["Hg", "2a", 0, 0, 0], ["Al", "2b", 0, 0, 0.5], ["Al", "2c", 0, 0.5, 0.25], ["Po", "8g", 0.2193, 0.254, 0.6409]], "relaxed_in": "r²SCAN+rVV10", "starting_structure": "a guess, made by putting other elements into another crystal's structure, with its cell estimated from like compounds, by learned potentials and a fit to DFT's volumes"}, "ground_state": {"method": "r²SCAN+rVV10", "program": "dft", "energy_above_hull_meV_per_atom": 0, "magnetic_order": "none"}, "notes_on_the_results": {"notes": ["Spin–orbit coupling takes much of HSE06's gap, so this spectrum, which lacks it, may be far from the real one.", "Every transition is moved up by 0.24 eV, which makes the least direct gap 0.87 eV, as in HSE06. That is also its band gap.", "The transition across r²SCAN+rVV10's least direct gap, at Γ, is allowed: its Kane energy 2|p|²/m is 8.27 eV, as a mean over polarisations (12 across c and 0.00 along c). That is summed over the 2 transitions within about 0.03 eV of the lowest.", "Some polarisation reaches 1 per μm at 0.90 eV, and at 1.23 eV all of them do, a spread of 0.33 eV. By axis, it is first reached at 0.90 eV across c and 1.23 eV along c.", "Up to 8 eV, the mean ε₂, smoothed by 0.1 eV, has peaks of 13 at 2.4 eV and 13 at 4.3 eV.", "Light of 589 nm lies above the direct gap, so the index there is the real part of a complex one, which we haven't tested and which can change fast with the wavelength. The mean index doesn't rise from 656 nm to 486, where it is 4.03 and 3.35, so it has no Abbe number.", "Sunlight (AM1.5G) offers 52.1 mA/cm² above the band gap of 0.87 eV, of which a film 500 nm thick on a mirror, with no reflection at its front, absorbs 48.8. With only the radiative loss of a perfect absorber with that gap, a film's efficiency would be 26.2%.", "Spin–orbit coupling, which is left out, leaves little or no band gap, and may move the onsets too. A solar cell's efficiency could be far from this one."]}, "run_times": {"this_property": ["HSE06 single point with band energies (7 atoms, 75 k-points, bands at 2 k-points): 44 s on 16 vCPUs (Intel Xeon).", "r²SCAN+rVV10 single point with independent-particle optics, 2 runs (7 atoms, 128 k-points): 75 s (1 k-point for the optics, 13 empty bands) and 5.7 min (43 empty bands, k·p interpolation between the k-points) on 4 vCPUs (Intel Xeon).", "Together these used 39 vCPU-minutes."]}}